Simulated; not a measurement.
{"formula": "CsTmCoS3", "space_group": "Cmcm", "property": "electronic permittivity and Born charges", "method": {"name": "HSE06 perturbation theory, with the ions held, on the structure from r²SCAN+rVV10, in its magnetic order and averaged over that order's domains", "program": "our DFT code", "known_error": "In our tests of HSE06 on 15 magnetic insulators, beside four in which it gave no value or didn't finish, the electronic permittivity was typically 6% from the measured one, and no crystal's mean error was much over 10%, except in two compounds of Eu, whose values were 20 and 51% too high, but no tested crystal had 4f in the core."}, "notes": ["The indices and the reflectance, at normal incidence, hold well below the gap and above the vibrations, and the polarisability is by Clausius and Mossotti's relation. A single permittivity is a mean over directions, and the single index and the reflectance follow from the mean electronic permittivity. The principal indices are listed lowest first, and the birefringence is their spread.", "Tensors have x along a and y in the plane of a and b, and a Born tensor is that of the atom at its site's listed position, with a row for each direction of the field. An element's sites are numbered in the structure's order.", "The structure's stability wasn't tested in HSE06.", "The remaining notes are on the crystal's structure and ground state.", "Tm is calculated as trivalent, with its 4f electrons held in the core, so their moment and levels are left out. Its PAW file is pslibrary's, regenerated with an added f projector that was set by agreement with VASP.", "Tm's empty 4f level may really lie below the conduction band, and narrow the gap.", "Without a U, the gap in r²SCAN+rVV10 of a compound with moments on an open d shell can be several times too narrow.", "r²SCAN+rVV10 can choose the wrong magnetic order, or give one to a crystal that really has none."], "caution": "Some of these results are doubtful; see the notes after them.", "values": {"electronic_permittivity": 4.79, "refractive_index": 2.19, "principal_refractive_indices": [1.958, 2.293, 2.3], "birefringence": 0.342, "reflectance_below_the_gap": 0.139, "electronic_polarisability_Å3_per_formula_unit": 20.5, "electronic_permittivity_tensor": [[5.26, 0, 0], [0, 3.83, 0], [0, 0, 5.29]], "born_charges_e": [{"site": "Cs", "mean": 1.45, "tensor": [[1.13, 0, 0], [0, 1.97, 0], [0, 0, 1.25]]}, {"site": "Tm", "mean": 3.64, "tensor": [[4.54, 0, 0], [0, 1.75, 0.41], [0, 0.98, 4.61]]}, {"site": "Co", "mean": 1.24, "tensor": [[1.48, 0, 0], [0, 0.69, 0], [0, 0, 1.56]]}, {"site": "S1", "mean": -2.06, "tensor": [[-2.32, 0, 0], [0, -1.09, 0], [0, 0, -2.77]]}, {"site": "S2", "mean": -2.13, "tensor": [[-2.41, 0, 0], [0, -1.66, 0.09], [0, 0.17, -2.33]]}]}, "structure": {"cell": {"a": 3.904, "b": 15.266, "c": 10.306}, "sites": [["Cs", "4c", 0, 0.2615, 0.25], ["Tm", "4a", 0, 0, 0], ["Co", "4c", 0, 0.5359, 0.25], ["S", "4c", 0, 0.951, 0.25], ["S", "8f", 0, 0.3862, 0.562]], "relaxed_in": "r²SCAN+rVV10", "starting_structure": "a calculated one from the Materials Project"}, "ground_state": {"method": "r²SCAN+rVV10", "program": "our DFT code", "energy_above_hull_meV_per_atom": 0, "magnetic_order_without_4f_moments": "antiferromagnetic"}, "notes_on_the_results": {"notes": ["The field's k-mesh was a little too coarse. So HSE06's response is corrected by half of the change that PBEsol+U shows from that mesh to a converged one, since HSE06's electronic permittivity changed by about that share in our tests. Uncorrected, the mean electronic permittivity is 4.73.", "Where the gap without exact exchange is narrow or closed, as it is here, HSE06's electronic permittivity can be far off."]}, "run_times": {"this_property": ["Our DFT code, HSE06 single point (24 atoms, 16 k-points, spin-polarised): 17 min on 16 vCPUs (Intel Xeon).", "Our DFT code, HSE06 DFPT permittivity and Born charges with their ground state (24 atoms, 16 k-points, spin-polarised): 2.4 h on 32 vCPUs (Intel Xeon).", "Our DFT code, PBEsol+U single point, 4 runs (24 atoms, spin-polarised): from 25 s (8 k-points, light settings) to 32 s (16 k-points) on 4 vCPUs, summing to 1.9 min.", "Our DFT code, PBEsol+U single point (24 atoms, 60 k-points, spin-polarised): 27 s on 16 vCPUs (Intel Xeon).", "Our DFT code, PBEsol+U search for the lowest filling of the orbitals, 2 runs (24 atoms, 4 k-points, spin-polarised, light settings): 19 to 46 s each on 4 vCPUs.", "Our DFT code, PBEsol+U single point with band energies, 2 runs (24 atoms, 60 k-points, spin-polarised): 55 s (bands at 32 k-points) and 81 s (bands at 64 k-points) on 16 vCPUs (Intel Xeon).", "Our DFT code, PBEsol+U DFPT permittivity and Born charges with their ground state (24 atoms, 16 k-points, spin-polarised): 10 min on 16 vCPUs (Intel Xeon).", "Our DFT code, PBEsol+U DFPT permittivity and Born charges with their ground state (24 atoms, 45 k-points, 144-point k-mesh for the field's response in a reduced basis, spin-polarised): 9.8 min on 32 vCPUs (Intel Xeon).", "Together these used 89 vCPU-hours."]}}